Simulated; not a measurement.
{"formula": "Zn2SiS4", "space_group": "I-42m", "property": "electric field gradients and quadrupole couplings", "method": {"name": "r²SCAN", "program": "dft", "known_error": "In our tests on 74 crystals, 83 quadrupole couplings of various elements lay typically 10% from the measured ones, and within 25% four times in five, though small ones can be far off."}, "notes": ["The gradients are for atoms at rest. Vzz is the tensor's principal value of largest size. A coupling is the size of eQVzz/h, for the isotope's tabulated quadrupole moment Q (Stone, IAEA, INDC(NDS)-0833, 2021).", "The remaining notes are on the crystal's structure and ground state.", "The gap in r²SCAN is typically 20 to 30% too narrow, by our tests."], "caution": "Some of these results are doubtful; see the notes after them.", "structure": {"cell": {"a": 5.47, "c": 9.676}, "sites": [["Zn", "4d", 0, 0.5, 0.25], ["Si", "2a", 0, 0, 0], ["S", "8i", 0.2352, 0.2352, 0.1146]], "relaxed_in": "r²SCAN", "starting_structure": "a calculated one, made by putting other elements into a structure from the Materials Project or the Crystallography Open Database and relaxing it with the learned potential PET-OMat"}, "values": {"sites": {"Zn": {"Vzz_1e21_V_per_m2": 0.76, "asymmetry": 0.0, "Vzz_axis": "along c", "isotope": "67Zn", "quadrupole_coupling_size_MHz": 2.23, "highest_NQR_line_MHz": 0.669}, "Si": {"Vzz_1e21_V_per_m2": 0.31, "asymmetry": 0.0}, "S": {"Vzz_1e21_V_per_m2": -9.73, "asymmetry": 0.91, "isotope": "33S", "quadrupole_coupling_size_MHz": 16.3, "highest_NQR_line_MHz": 9.21}}}, "ground_state": {"method": "r²SCAN", "program": "dft", "energy_above_hull_meV_per_atom": 5, "magnetic_order": "none"}, "notes_on_the_results": {"notes": ["Where the asymmetry is near 1, Vzz's sign and axis say little."]}, "run_times": {"this_property": ["r²SCAN single point with electric field gradients (7 atoms, 245 k-points): 6 s on 4 vCPUs (AMD EPYC)."]}}